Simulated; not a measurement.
{"formula": "Ca2SiO4", "space_group": "P2_1/c", "property": "elastic stiffness", "method": {"name": "r²SCAN, from the stresses under strains of about 1% with the atoms relaxed, at 0 K", "program": "dft", "known_error": "In our tests of r²SCAN on semiconductors and insulators without moments, the bulk modulus was typically 6% from the measured one (167 crystals), and the shear modulus 4%, mostly too high (57)."}, "notes": ["The constants are the independent ones, in Voigt's notation, with x along a and y in the plane of a and b.", "The first three moduli are a polycrystal's, as Hill's means of Reuss's and Voigt's bounds, and they give the sound speeds and the Debye temperature. The hydrostatic bulk modulus is a single crystal's, in the limit of zero pressure. The minimum conductivity is Cahill's estimate of what vibrations alone would carry in the same solid fully disordered, at high temperature, and isn't the crystal's.", "An elastically stable crystal can still have unstable vibrations.", "The remaining notes are on the crystal's structure and ground state.", "A crystal with this formula and space group has been made, but this one began from another, predicted structure, and needn't have the same arrangement of atoms.", "The gap in r²SCAN is typically 20 to 30% too narrow, by our tests."], "values": {"bulk_modulus_GPa": 96.5, "shear_modulus_GPa": 44.8, "young_modulus_GPa": 116, "poisson_ratio": 0.3, "elastically_stable": true, "elastic_constants_GPa": {"C11": 173, "C12": 72.1, "C13": 68.9, "C22": 150, "C23": 72.0, "C33": 127, "C44": 52.5, "C55": 49.3, "C66": 50.9, "C15": -17.3, "C25": 9.5, "C35": -4.4, "C46": -5.5}, "density_g_per_cm3": 3.04, "hydrostatic_bulk_modulus_GPa": 95.6, "bulk_modulus_bounds_GPa": [95.6, 97.4], "shear_modulus_bounds_GPa": [43.2, 46.4], "universal_anisotropy_index": 0.39, "bulk_over_shear_modulus": 2.16, "young_moduli_along_x_y_z_GPa": [118, 96.4, 84.0], "linear_compressibilities_along_x_y_z_per_TPa": [2.73, 3.05, 4.68], "longitudinal_sound_speed_km_per_s": 7.17, "transverse_sound_speed_km_per_s": 3.84, "mean_sound_speed_km_per_s": 4.29, "debye_temperature_K": 537, "minimum_lattice_thermal_conductivity_W_per_m_K": 1.5}, "measured": ["Measured on Ca2SiO4 (phase not stated): Young's modulus 140 GPa.", "Measured: bulk modulus 103 GPa (powder).", "Measured: density 3.28 g/cm³ (larnite (β), measured specific gravity).", "Measured: density 3.2 g/cm³ (β).", "Measured: density 3.31 g/cm³ (β (larnite), X-ray density)."], "structure": {"cell": {"a": 5.721, "b": 8.221, "c": 9.109, "beta": 118.4}, "sites": [["Ca", "4e", 0.0832, 0.1573, 0.3729], ["Ca", "4e", 0.3524, 0.0124, 0.1357], ["Si", "4e", 0.2573, 0.694, 0.9625], ["O", "4e", 0.0152, 0.6802, 0.4344], ["O", "4e", 0.1691, 0.6037, 0.7863], ["O", "4e", 0.2877, 0.5611, 0.1034], ["O", "4e", 0.4759, 0.1936, 0.9771]], "relaxed_in": "r²SCAN", "starting_structure": "a calculated one from the Materials Project"}, "ground_state": {"method": "r²SCAN", "program": "dft", "energy_above_hull_meV_per_atom": 7, "magnetic_order": "none"}, "notes_on_the_results": {"notes": ["The remaining notes are on the crystal's structure and ground state.", "The crystal lies 7 meV per atom above another structure of this formula, a measured one (COD 9014595) in space group Pnma."]}, "run_times": {"this_property": ["r²SCAN relaxation in a fixed cell for the elastic constants, 9 runs (28 atoms, 48 k-points): from 13 s (2 steps) to 37 s (5 steps) on 16 vCPUs (Intel Xeon), summing to 4.1 min."]}}